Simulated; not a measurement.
{"formula": "CuPN2", "space_group": "I-42d", "property": "point defect", "of": {"defect": "interstitial Cu"}, "method": {"name": "r²SCAN supercell at one k-point, searched from several starting structures in PBEsol, corrected for its size, and set against HSE06's band edges", "program": "VASP 6.6.1, with our DFT code for the band edges and the permittivity, and pydefect 0.10.1 for the correction", "known_error": "This sort of defect wasn't checked systematically, but donors' levels deeper than 0.1 eV were 0.4 eV from measured ones on average, and anion vacancies' 0.6 eV; formation energies were 0.5 eV off for Schottky and Frenkel pairs, nearly all in halides, and a like calculation of neutral oxygen vacancies was 0.8 eV off."}, "notes": ["Charges from +3 to −1 were calculated, in a supercell of 96 atoms whose images lie 9.9 Å apart. There, at one mean-value k-point, away from Γ, VASP relaxed ten defect structures with PBEsol, and then, with r²SCAN, the best at each charge that the defect held. A relaxation stops, often at its first step in the second functional, once it is predicted to gain under 4 meV more in the first or 8 meV in the second, and that gain is counted. One that runs out of steps may have up to 50 meV left. The size correction (after Kumagai and Oba) uses a static permittivity of 10.3 to 10.4 by axis.", "Aligned by the mean electrostatic potential, HSE06's valence-band top lies 1.15 eV below r²SCAN's, and its conduction-band bottom 0.01 eV below r²SCAN's, whose gap is 2.14 eV with the supercell's settings. Unless it is said below, a deep level stays put while those edges move, so its depth changes by that edge's shift.", "Where Cu has a partly filled d or f shell, its levels are less sure, since r²SCAN misplaces such a shell.", "Only its likeliest places were calculated, so a lower one may have been missed. Only the nearest neighbours are listed, so longer bonds may be left out. HSE06 often makes so wide a gap too narrow, by a few tenths of an eV or, in the widest, by over 2 eV, so levels may lie further from one edge or both than is given, and one just inside the true gap may be missed. The edges' error also passes into the formation energies of charged states, and of those with a shallow or localised carrier.", "The remaining notes are on the crystal's structure and ground state.", "The gap in r²SCAN is typically 20 to 30% too narrow, by our tests."], "caution": "Some of these results are doubtful; see the notes after them.", "values": {"host_band_gap_eV": 3.29, "stable_charges": [1, -1], "further_charges_may_be_stable": true, "transition_levels": [{"charges": "+1/-1", "above_valence_band_eV": 3.16, "below_conduction_band_eV": 0.13}], "formation_energy_with_fermi_level_at_valence_band_top_eV": {"+1": 2.87, "-1": 9.18}, "formation_energy_with_fermi_level_in_mid_gap_eV": 4.51, "growth_for_these_energies": {"chemical_potentials_from_elements_at_0_K_eV": {"Cu": 0.0}, "in_equilibrium_with": ["the phases into which the crystal would decompose, in its place", "elemental Cu", "solid P₃N₅ from the Materials Project"]}}, "structure": {"cell": {"a": 4.461, "c": 7.692}, "sites": [["Cu", "4a", 0, 0, 0], ["P", "4b", 0, 0, 0.5], ["N", "8d", 0.3341, 0.25, 0.125]], "relaxed_in": "r²SCAN", "starting_structure": "a calculated one from the Materials Project"}, "ground_state": {"method": "r²SCAN", "program": "our DFT code", "energy_above_hull_meV_per_atom": 16, "magnetic_order": "none"}, "notes_on_the_results": {"notes": ["The level (+1/−1) takes more than one electron at once, but there the charge 0 lies 0.08 eV higher by a hydrogen-like estimate, so near that a negative U isn't shown.", "At a charge of +1, it has 2 N at 1.85 Å and 1 Cu at 2.16 Å, and one Cu atom has moved 1.2 Å away from it. At a charge of −1, it has 2 N at 1.89 to 2.01 Å, 2 Cu at 2.14 to 2.23 Å and 1 P at 2.24 Å, and one Cu atom has moved 1.0 Å away from it.", "By these energies the crystal can't form from N₂ at 1000 K and 1 bar (−1.03 eV for N), so, of the growths that its competing phases allow, the one that needs the least of that gas is taken, whether or not it is the best. These energies put the crystal 14 meV per atom above its competing phases of other formulas, which is within the functional's error, so it is taken as level with them, which narrows the chemical potentials' range or fixes them."]}, "run_times": {"this_property": ["Our DFT code, r²SCAN single point (8 atoms, 5×5×5 k-mesh): 5 s on 4 vCPUs (AMD EPYC).", "Our DFT code, HSE06 single point with band energies (8 atoms, 5×5×5 k-mesh, bands at 2 k-points): 12 s on 16 vCPUs (AMD EPYC).", "Our DFT code, r²SCAN single point with band energies (8 atoms, 245 k-points, bands at 4 k-points): 7 s on 4 vCPUs (AMD EPYC).", "Our DFT code, r²SCAN DFPT Γ-point phonons, permittivity and Born charges with their ground state (8 atoms, 200 k-points, further k-points of its own for the field's response): 14 s on 16 vCPUs (AMD EPYC).", "pydefect, finite-size charge corrections, 10 runs: 2 to 4 s each on 4 vCPUs (AMD EPYC), summing to 28 s.", "Its runs, timed or not, include those on the perfect crystal, and any on an element, but not those behind its hull of competing phases."]}}